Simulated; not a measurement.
{"formula": "Ca6In2ON", "space_group": "Fm-3m", "property": "optical response and colour of a metal", "method": {"name": "r²SCAN", "program": "dft", "known_error": "In our tests on 21 metals, its reflectance near 633 nm missed the measured one by 4 percentage points in the median, but by 19 to 28 in copper, TiN and AuAl₂, and in an earlier test by 38 in VN."}, "notes": ["The spectrum is that of independent particles, without local fields or spin–orbit coupling. The free electrons' damping isn't calculated, but taken as 0.1 eV. The transitions between bands are smeared by 0.1 eV, and their lifetimes, which would smooth peaks and dips, are left out.", "A reflectance is a flat surface's at normal incidence, and the colour is that of its mirror reflection in daylight. They and ε are means over polarisations. The film is free-standing and has that mean ε, and the sunlight is AM1.5G. The sphere is far smaller than the wavelength, and a value for a range is a mean over photon energy. The dip is the lowest clear local minimum from 390 to 750 nm, and its place is only rough.", "These are the figures of the magnetic order that is given, and can change much with that order. The plasma energy and colour can be far off if the moments are false.", "The lowest plasmon is taken as the first energy at which ε₁ rises through zero with an ε₂ under 2, or under 5 if that zero is sharp. The strongest peak of energy loss can lie far higher. Over 8 eV ε₁ often grazes zero, so the plasmon can be many eV wide, and another zero could have counted. Its energy hasn't been tested against measurement."], "caution": "The crystal's structure or ground state is in some doubt; see the notes after the results.", "structure": {"cell": {"a": 9.788}, "sites": [["Ca", "24e", 0.2526, 0, 0], ["In", "8c", 0.25, 0.25, 0.25], ["O", "4a", 0, 0, 0], ["N", "4b", 0.5, 0.5, 0.5]], "relaxed_in": "r²SCAN", "starting_structure": "a calculated one from the Alexandria database"}, "values": {"unscreened_plasma_energy_of_free_electrons_eV": 3.97, "lowest_plasmon_eV": 8.2, "interband_onset_eV": null, "reflectance_percent": {"450 nm": 24, "550 nm": 23, "633 nm": 19, "650 nm": 17}, "permittivity_at_633_nm": {"ε1": 4.8, "ε2": 3.0}, "dip_in_reflectance": {"wavelength_nm": 740, "reflectance_percent": 11}, "interband_ε2": {"0.5 eV": 3.4, "0.75 eV": 2.0, "1 eV": 1.6, "1.25 eV": 1.7, "1.5 eV": 1.6, "2 eV": 3.3, "3 eV": 7.1, "5 eV": 4.0}, "colour_CIELAB": {"L*": 55, "a*": -2, "b*": -3, "C*": 4}, "sunlight_absorbed_by_an_opaque_piece_percent": 60, "daylight_through_a_10_nm_film_percent": 63, "absorption_of_a_small_sphere_in_water_um2_per_um3": {"400 to 700 nm": 11, "700 to 1350 nm": 24}, "mean_interband_ε2_from_800_to_2500_nm": 1.9}, "ground_state": {"method": "r²SCAN", "program": "dft", "energy_above_hull_meV_per_atom": 26, "magnetic_order": "ferromagnetic", "kind_of_order_is_decided_in_this_method": false}, "notes_on_the_results": {"notes": ["The mean ε₁ first rises through zero at 1.51 eV, but with an ε₂ of 2.0 that is too damped to count as a plasmon. With such a loss a zero counts only if its width is under a fifth of its energy, and this one's width is 0.32 eV. The lowest zero that is sharp, or has little loss, is the plasmon at 8.20 eV.", "Up to 8 eV, the mean ε₂ of the transitions between bands has local peaks of 10 at 3.4 eV and 4.1 at 6.5 eV. It is already over 1 at 0.3 eV, the lowest energy that is looked at, so no onset is given. A clear window, in which it stays under 1 just above the plasmon, is looked for only where the plasmon lies under 5 eV.", "Between 0.5 and 5 eV, a small sphere of it in water absorbs with its most prominent peak at 1.29 eV, where its cross-section for each volume is 57 μm² per μm³ and ε is −3.2 + 2.4i. By 5 eV that cross-section has risen further, to 81. The sphere's plasmon needs ε₁ near −3.5 and a small ε₂.", "The remaining notes are on the crystal's structure and ground state.", "The magnetic order is undecided, since the lowest states are too close to rank with confidence. DFT often gives a metal weak moments that the real one lacks, so this one's may not be real."]}, "run_times": {"this_property": ["r²SCAN single point with independent-particle optics (10 atoms, 7×7×7 k-mesh, 146 bands, k·p interpolation between the k-points, spin-polarised): 2.0 min on 4 vCPUs (AMD EPYC)."]}}